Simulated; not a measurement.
{"formula": "SrMnO2I", "space_group": "Cmcm", "property": "altermagnetism and spin splitting", "method": {"name": "r²SCAN+U (U = 1.7 eV on Mn)", "program": "dft", "known_error": "Its classing of a given order agreed with a second analysis for all 137 antiferromagnets in our tests, so it is as sure as the calculated order and structure."}, "notes": ["The values leave out spin–orbit coupling.", "The remaining notes are on the crystal's structure and ground state.", "In our tests on oxides, the gap in r²SCAN with a U missed measured ones by 0.5 eV on average, and was about as often too wide as too narrow.", "With spin–orbit coupling a gap in r²SCAN+U is usually too narrow, so it needn't be nearer the real one than the gap without.", "r²SCAN+U can choose the wrong magnetic order, or give one to a crystal that really has none."], "values": {"is_altermagnet": false, "largest_spin_moment_within_a_sphere_μB": 3.24}, "structure": {"cell": {"a": 5.884, "b": 13.241, "c": 5.535}, "sites": [["Sr", "4c", 0, 0.1024, 0.25], ["Mn", "4c", 0, 0.4927, 0.25], ["O", "8e", 0.28, 0, 0], ["I", "4c", 0, 0.7433, 0.25]], "relaxed_in": "r²SCAN+U (U = 1.7 eV on Mn)", "starting_structure": "a calculated one from the Alexandria database"}, "ground_state": {"method": "r²SCAN+U", "program": "dft", "energy_above_hull_meV_per_atom": 0, "magnetic_order": "antiferromagnetic"}, "notes_on_the_results": {"notes": ["In the calculated order, spins are opposed in all of the Mn–Mn pairs at 2.77 Å. The real crystal's pattern can be another.", "It isn't an altermagnet, since a translation takes one spin's atoms to the other's, which makes the two spins' bands the same at every k-point. None of the orders that were searched is one."]}}